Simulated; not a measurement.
{"formula": "Fe2SeS", "space_group": "P4mm", "property": "lattice thermal conductivity", "of": {"temperature_K": 600}, "method": {"name": "the phonons' Boltzmann equation with three-phonon, four-phonon and isotope scattering but none by spins, and wave-like tunnelling between branches, on forces from r²SCAN+rVV10", "program": "The DFT code, phono3py 4.13 and FourPhonon 1.3, with our own scripts for the force constants", "known_error": "In our test of r²SCAN+rVV10 near 300 K on 14 crystals of layers or chains, and none of molecules, it was typically a factor of 1.4 from the measured value, and mostly too high. None of those was a metal or a magnet, or held hydrogen."}, "notes": ["Se and S are ordered here on sites with like surroundings, over which a real sample may mix them at random. The conductivity is the ordered model's. Scattering by disorder is left out, so the disordered alloy's may be several times lower, above all where it mixes unlike masses.", "The conductivity is a mean over directions, for the perfect lattice as it is at 0 K, whether or not that survives to this temperature.", "Across weak bonds the value is the least sure: in three layered crystals, other random supercells moved it by 11 to 24%, and the ratio of the best direction to the worst by up to 37%.", "The strongest bonds set the cubic forces' share, which says little of a loosely held atom.", "The carriers' medians are weighted by the heat that each mode carries, and that of the free path needn't be the product of the other two. These medians follow whichever modes still carry the heat, so more scattering can raise them.", "The carriers' speed along a direction is only its part that way, and the figures that name no direction are of the mean.", "Branches are counted from the lowest at each wavevector.", "The phonons' mesh has 3,757 wavevectors, and a listed mode's share of the heat is that of all its equivalent wavevectors together. The modes nearest Γ also stand for the longer waves that the mesh misses, so their shares, and those of the lowest frequencies, depend on the mesh. The four-phonon rates are sampled at random, so the lifetime and share of a mode that is scattered mostly that way can be far off.", "Tunnelling between branches is in the conductivity, and is left out of the shares of the heat and of the medians.", "The heat capacity and the diffusivity too are the vibrations' alone.", "Wavevectors q are in the reciprocal axes of the conventional cell.", "The remaining notes are on the crystal's structure and ground state.", "In square sheets of Fe in tetrahedra, r²SCAN gives moments that are too large, and often a gap. Real crystals with such sheets are mostly metals, with smaller moments or, as in FeSe and LiFeAs, no magnetic order.", "r²SCAN+rVV10 can choose the wrong magnetic order, or give one to a crystal that really has none."], "caution": "Some of these results are doubtful; see the notes after them.", "structure": {"cell": {"a": 3.865, "c": 5.262}, "sites": [["Fe", "2c", 0.5, 0, 0], ["Se", "1a", 0, 0, 0.277], ["S", "1b", 0.5, 0.5, 0.7658]], "relaxed_in": "r²SCAN+rVV10", "starting_structure": "a calculated one from the Open Quantum Materials Database"}, "values": {"conductivity_W_per_m_K": 2.5, "conductivity_by_axis_W_per_m_K": {"a": 3.4, "b": 3.4, "c": 0.68}, "isotopically_pure_conductivity_W_per_m_K": 2.5, "conductivity_in_100_nm_grains_W_per_m_K": 1.9, "conductivity_by_axis_within_one_100_nm_grain_W_per_m_K": {"a": 2.7, "b": 2.7, "c": 0.44}, "frequency_below_which_heat_is_carried_in_100_nm_grains_cm-1": {"50%": 52, "90%": 149}, "percent_of_heat_by_the_lowest_three_branches_in_100_nm_grains": 87, "lattice_thermal_diffusivity_mm2_per_s": 1.2, "isochoric_heat_capacity_MJ_per_m3_K": 2.06, "heat_carriers": {"median_free_path_nm": 16, "median_speed_km_per_s": 2.1, "median_lifetime_ps": 6.7, "percent_of_heat_capacity_that_carries_half_the_heat": 1.7}, "heat_carriers_along_the_best_direction": {"median_speed_km_per_s": 1.9, "median_lifetime_ps": 5.8, "percent_of_heat_capacity_that_carries_half_the_heat": 1.2}, "heat_carriers_along_the_worst_direction": {"median_speed_km_per_s": 1.2, "median_lifetime_ps": 19, "percent_of_heat_capacity_that_carries_half_the_heat": 0.18}, "frequency_below_which_heat_is_carried_cm-1": {"50%": 45, "90%": 127}, "percent_of_heat_by_frequency_cm-1": {"0 to 20": 11, "20 to 40": 32, "40 to 60": 24, "60 to 80": 14, "80 to 100": 5, "100 to 120": 3, "120 to 140": 2, "140 to 160": 2, "160 to 180": 1, "180 to 200": 0, "over 200": 5}, "percent_of_heat_by_branch": {"1": 22, "2": 27, "3": 41, "4": 3, "5": 2, "6": 0, "7 to 12": 5}, "modes_that_carry_the_most_heat": [{"branch": 3, "at": "q = (1/17, 0, 0)", "equivalent_wavevectors": 4, "frequency_cm-1": 20, "speed_km_per_s": 3.9, "lifetime_ps": 58, "percent_of_heat": 4.0}, {"branch": 3, "at": "q = (1/17, 0, 1/13)", "equivalent_wavevectors": 8, "frequency_cm-1": 24, "speed_km_per_s": 3.5, "lifetime_ps": 40, "percent_of_heat": 3.8}, {"branch": 2, "at": "q = (1/17, 0, 0)", "equivalent_wavevectors": 4, "frequency_cm-1": 15, "speed_km_per_s": 3.0, "lifetime_ps": 49, "percent_of_heat": 2.0}, {"branch": 3, "at": "q = (1/17, 1/17, 1/13)", "equivalent_wavevectors": 8, "frequency_cm-1": 35, "speed_km_per_s": 4.3, "lifetime_ps": 14, "percent_of_heat": 1.9}, {"branch": 3, "at": "q = (0, 0, 1/13)", "equivalent_wavevectors": 2, "frequency_cm-1": 12, "speed_km_per_s": 2.5, "lifetime_ps": 140, "percent_of_heat": 1.8}, {"branch": 2, "at": "q = (1/17, 0, 1/13)", "equivalent_wavevectors": 8, "frequency_cm-1": 17, "speed_km_per_s": 2.8, "lifetime_ps": 30, "percent_of_heat": 1.7}, {"branch": 3, "at": "q = (2/17, 1/17, 1/13)", "equivalent_wavevectors": 16, "frequency_cm-1": 51, "speed_km_per_s": 4.2, "lifetime_ps": 8.4, "percent_of_heat": 1.7}, {"branch": 2, "at": "q = (2/17, 1/17, 1/13)", "equivalent_wavevectors": 16, "frequency_cm-1": 26, "speed_km_per_s": 2.7, "lifetime_ps": 16, "percent_of_heat": 1.4}], "heat_capacity_weighted_anharmonic_linewidth_percent_of_frequency": 3.7, "that_linewidth_without_four_phonon_scattering_percent": 1.8, "cubic_forces_at_classical_thermal_displacements_percent_of_harmonic": 30, "four_phonon_percent_of_heat_carrying_phonons_scattering": 45, "tunnelling_percent_of_conductivity": 4}, "ground_state": {"method": "r²SCAN+rVV10", "program": "dft", "energy_above_hull_meV_per_atom": 0, "magnetic_order": "antiferromagnetic"}, "notes_on_the_results": {"notes": ["The force constants were fitted to the forces in 90 randomly displaced supercells, without the long-range forces of Born charges, which couldn't be calculated.", "The forces are those of the antiferromagnetic state that was calculated, at 0 K. Its spins then have less symmetry than the crystal, so the fit averages the force constants over their domains, and misses the harmonic forces by 9.9%. Heat that the spins carry is left out, and so is their scattering of phonons. That scattering would lower the lattice's part, above all where the spins are disordered. In our test at 300 K, MnF₂, MnO and MnTe, and NiO and Fe₂O₃ with a U, came out at 0.7 to 1.4 times their measured conductivities, but Cr₂O₃ at 3.4 times.", "The conductivity would be 115% higher without four-phonon scattering, and 5% lower in the relaxation-time approximation. The rise without four-phonon scattering is more than those collisions' share suggests, partly since it rests on modes with little other scattering, which are sampled coarsely.", "Our own correction for the longest sound waves, which phono3py's mesh samples poorly, gives 8% of the conductivity.", "The grains' walls are taken to scatter every phonon. The conductivity in grains includes 0.09 W/(m K) of tunnelling, which was calculated again with the walls' scattering added to the modes' widths. The values by axis within one grain include tunnelling.", "Tunnelling isn't calculated again for the mean values without four-phonon scattering and with one isotope of each element, but is held at 0.09 W/(m K).", "By the fitted force constants, the lowest optical mode at Γ is 133 cm⁻¹, moving the atoms mostly perpendicular to c, with 45% of its kinetic energy on Fe, 33% on Se and 22% on S; and the lowest mode of the waves that double the cell, at Z, is 33 cm⁻¹, moving the atoms mostly perpendicular to c, with 51% of its kinetic energy on Fe, 35% on Se and 14% on S. Under 40 cm⁻¹ the fit can be off by tens of cm⁻¹, and can hide a weak instability. A mode can be low because its atoms are heavy, so these shares needn't show which atom is held most loosely.", "A separate calculation of its harmonic spectrum, by frozen waves, found no imaginary mode at its own wavevectors.", "The remaining notes are on the crystal's structure and ground state.", "In its magnetic order, a distortion strains the crystal by up to 2.3%, which is averaged out in the structure that is given."]}, "run_times": {"this_property": ["Drawing of randomly displaced supercells: 1 s on 4 vCPUs (AMD EPYC).", "r²SCAN+rVV10 single point, 94 runs (spin-polarised): from 10 s (24 atoms, 18 k-points) to 52 s (40 atoms, 24 k-points) on 16 vCPUs (AMD EPYC), summing to 35 min.", "PBEsol+U single point (8 atoms, 72 k-points, spin-polarised): 9 s on 4 vCPUs (AMD EPYC).", "PBEsol+U relaxation (8 atoms, 72 k-points, spin-polarised, 8 steps): 18 s on 4 vCPUs (AMD EPYC).", "PBEsol+U relaxation (8 atoms, 245 k-points, spin-polarised, 2 steps): 6 s on 16 vCPUs (AMD EPYC).", "PBEsol+U single point with band energies (8 atoms, 245 k-points, bands at 143 k-points, spin-polarised): 19 s on 16 vCPUs (AMD EPYC).", "PBEsol+U single point with band energies, 2 runs (8 atoms, 245 k-points, spin-polarised): 19 s (bands at 11 k-points) and 22 s (bands at 28 k-points) on 4 vCPUs (AMD EPYC).", "PBEsol+U DFPT permittivity and Born charges with their ground state (8 atoms, 128 k-points, 128-point k-mesh for the field's response in a reduced basis, 960-point k-mesh for the sum of the electric susceptibility, spin-polarised): 3.4 min on 16 vCPUs (AMD EPYC).", "PBEsol+U DFPT permittivity and Born charges with their ground state (8 atoms, 600 k-points, 600-point k-mesh for the field's response in a reduced basis, 840-point k-mesh for the sum of the electric susceptibility, spin-polarised): 9.1 min on 32 vCPUs (AMD EPYC).", "phono3py and FourPhonon, phonon Boltzmann transport with three-phonon scattering and randomly sampled four-phonon processes, after a fit of force constants to given forces (4 atoms, 3,757 three-phonon q-points): 2.3 min on 16 vCPUs (AMD EPYC).", "Together these used 16 vCPU-hours."]}}